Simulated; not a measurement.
{"material": "amorphous SiO₂/largely crystalline HfO₂ with an oxide layer of 75% Sr and 25% Y", "family": "dipole layers between amorphous silica and largely crystalline hafnia", "design": {"dopant": "Y", "codopant": "Sr", "share": 75}, "added_cations_1e14_per_cm2": {"Sr": 5.44, "Y": 1.81}, "method": "Learned potentials made this structure. NEP89 quenched the two films, and PET-MAD relaxed them, and then, with every mass set to 25 u, melted the middle of the stack at 5000 K, held it at 3200 K for 4.5 ps, cooled it to 1400 K in 9 ps and then to 100 K, and relaxed it. r²SCAN at 500 eV (PAW, Γ point, dipole correction) then relaxed it for up to 12 steps, towards 0.12 eV/Å. Atoms tagged 0 stayed where the potentials put them, and those tagged 2 moved as one body. The undoped stacks' and crystalline oxides' values were calculated beforehand in the DFT code, with the same PAW files. A threshold shift is the vacuum step of a blank, which is the same stack with a layer of HfO₂, less this stack's.", "check_against_measurements": "This method missed its check: for six elements, differences between mean shifts were 0.32 V off, where 0.25 was allowed and predicting no change gives 0.44. That supports a large change's direction, and not its size. The other quantities are unchecked. Measured with Sr alone, in other stacks: the most negative of five caps of unknown dose (Kirsch et al., Applied Physics Letters, 2008), whose shifts were 0.25 to 0.6 V in size (Sivasubramani et al., VLSI Symposium 2007). Measured with Y alone, in other stacks: −0.14 V for 0.1 nm of its oxide, and −0.22 V for 0.7 nm (Zheng et al., IEEE Transactions on Electron Devices, 2022).", "limits": "There is no silicon channel, gate metal or fixed charge, and the layer was put at the interface by hand. The potentials have no explicit long-range electrostatics. PET-MAD's energies favour large dipoles more than r²SCAN's do, so it probably exaggerates differences between layers. The slab's free faces can set its gap. The melt's height is fixed by an assumed volume for each oxide, which the added thickness mostly repeats.", "note": "This is one small glass. Its step scatters from glass to glass by 0.6 to 1.2 V, depending on the layer, so only the mean of many is a prediction. A state's shares are as the DFT code divides it among the atoms, and another division would give other shares.", "zero_of_the_shifts": "The blank only adds HfO₂ to HfO₂, which should shift nothing, yet its vacuum step lies 0.26 ± 0.05 V from that of the stack with no layer, for an unknown cause. So the zero of these shifts is unsure by about that much, and those from the blank were mostly more negative than the measured ones.", "threshold_shift_of_all_cells_V": {"mean": -1.021, "standard_error": 0.069, "cells": 126, "mean_from_the_stack_with_no_layer": -0.76}, "r2SCAN": {"vacuum_step_hafnia_less_silica_eV": -0.257, "slab_gap_eV": 3.876, "highest_filled_state_shares": {"O": 0.96, "Si": 0.01, "Hf": 0.02, "Sr": 0.01, "Y": 0.0}, "lowest_empty_state_shares": {"O": 0.63, "Si": 0.14, "Hf": 0.02, "Sr": 0.15, "Y": 0.05}, "threshold_shift_V": -1.019, "largest_force_left_eV_per_angstrom": 0.107, "dopants": {"Sr": {"effective_coordination_number": 5.28, "oxygen_bond_angstrom": 2.518, "share_of_its_oxygens_on_Si": 0.5, "share_of_its_oxygens_on_Hf": 0.58}, "Y": {"effective_coordination_number": 4.74, "oxygen_bond_angstrom": 2.211, "share_of_its_oxygens_on_Si": 0.5, "share_of_its_oxygens_on_Hf": 0.6}}, "Si_O_Si_bridges": 40, "oxygens_on_one_Si": 18, "O_O_bonds": 0}, "structure_from_the_learned_potentials": {"cell_angstrom": [10.5, 10.5, 29.0], "elements": "O O O O O O Si O Si Si Si O O O O O Si Si Si O O O O O O Si Si Si O O O Si O O O O Si O O O O Si O O O O Si Si O O Si Si O O Si O O O O O Si Si Si Si O O O Si O O O Si O O Hf O O Hf Hf Hf O O O Hf O O O O Hf O O O Hf O O Hf O O O O Hf O Hf O O Hf O O O O O O Hf Hf Hf O Hf Hf O O O Hf Hf O Hf O O O Hf O Hf O O O O O O O O Hf Hf O O Hf O Sr O O O O Y Sr O O Sr Sr O Sr Sr Y O", "tags": "01000110010010111010110110011101111010000110111101110000110000011010101022221112112112212212212122211122122221112211111112221112121121212122221111111111111111111", "positions_angstrom": [[2.609, 7.785, 8.158], [1.138, 4.808, 15.87], [5.663, 5.964, 8.374], [4.306, 8.141, 6.209], [8.296, 1.01, 6.046], [7.257, 8.816, 11.417], [0.459, 4.244, 12.113], [8.242, 5.737, 7.37], [5.286, 4.387, 8.308], [3.451, 5.902, 18.674], [10.488, 8.053, 6.323], [6.395, 3.799, 7.299], [3.825, 2.342, 11.602], [2.153, 3.563, 5.589], [5.217, 3.765, 9.8], [0.984, 9.254, 10.0], [2.398, 6.623, 11.683], [8.825, 5.439, 5.883], [1.287, 7.896, 9.091], [3.838, 4.085, 7.646], [4.067, 1.512, 9.13], [6.458, 0.372, 12.999], [0.274, 1.742, 5.879], [9.598, 4.361, 12.936], [9.58, 7.926, 11.373], [6.728, 1.001, 6.376], [0.624, 3.317, 6.124], [10.227, 9.402, 11.086], [7.781, 6.844, 9.671], [9.17, 10.427, 10.405], [6.477, 1.127, 8.004], [5.342, 0.497, 9.012], [2.135, 6.898, 14.769], [5.679, 0.137, 10.554], [3.811, 5.94, 11.705], [6.797, 8.0, 7.393], [0.898, 3.407, 9.297], [1.538, 8.068, 5.805], [9.853, 0.628, 8.074], [2.889, 5.972, 6.134], [6.051, 10.086, 5.952], [3.498, 9.107, 13.23], [0.537, 1.856, 9.795], [4.785, 4.361, 5.229], [8.448, 2.403, 9.718], [2.464, 3.475, 9.718], [3.899, 2.833, 10.086], [9.456, 1.243, 9.497], [9.567, 6.902, 5.585], [1.289, 5.63, 12.457], [6.07, 9.756, 11.886], [8.005, 7.412, 11.202], [9.976, 4.324, 5.554], [4.895, 9.647, 8.274], [7.15, 6.618, 8.187], [6.222, 2.207, 5.392], [2.451, 8.139, 12.389], [1.609, 6.793, 10.225], [7.487, 4.775, 5.12], [0.604, 3.731, 7.678], [3.409, 4.463, 6.112], [5.507, 8.925, 6.955], [6.265, 3.812, 5.678], [2.505, 5.686, 15.765], [3.471, 9.059, 14.828], [0.049, 7.833, 7.975], [0.141, 4.288, 10.448], [2.859, 7.511, 6.574], [7.55, 6.324, 12.257], [9.984, 9.557, 5.974], [1.242, 2.891, 12.591], [9.77, 0.587, 6.467], [8.881, 3.613, 21.866], [1.888, 8.864, 21.873], [7.131, 10.278, 22.351], [3.631, 1.218, 23.88], [0.184, 4.858, 20.233], [3.727, 0.719, 18.628], [7.086, 0.645, 17.957], [5.383, 2.365, 23.454], [0.247, 10.213, 12.377], [0.159, 10.001, 20.205], [3.636, 8.909, 23.831], [5.045, 1.825, 13.222], [5.355, 9.972, 18.167], [1.884, 6.142, 22.063], [7.134, 6.468, 23.875], [8.607, 9.849, 17.978], [7.133, 5.028, 22.35], [1.884, 3.614, 21.868], [6.638, 4.239, 15.76], [5.386, 3.611, 21.867], [3.632, 10.277, 22.354], [0.655, 9.854, 15.539], [8.883, 8.862, 21.869], [1.936, 8.554, 16.119], [0.134, 6.468, 23.877], [5.382, 0.89, 22.065], [7.133, 1.219, 23.876], [8.182, 2.271, 18.479], [0.431, 6.005, 18.257], [2.248, 9.579, 17.988], [8.882, 2.365, 23.451], [3.634, 3.66, 23.825], [3.673, 4.87, 20.23], [1.885, 7.613, 23.455], [1.883, 0.892, 22.065], [0.132, 1.22, 23.878], [3.635, 6.466, 23.876], [10.06, 2.095, 15.714], [9.344, 4.717, 17.97], [2.34, 1.916, 17.861], [0.133, 10.279, 22.354], [3.633, 5.028, 22.349], [8.788, 8.864, 19.725], [7.363, 1.238, 16.129], [5.017, 3.507, 16.385], [1.886, 3.261, 19.714], [7.12, 10.222, 20.207], [3.549, 9.88, 20.208], [5.371, 2.16, 18.115], [5.384, 7.614, 23.451], [1.883, 2.365, 23.453], [0.132, 8.91, 23.829], [5.573, 8.6, 19.737], [3.681, 2.187, 20.068], [7.09, 4.352, 20.149], [8.883, 0.889, 22.063], [1.695, 8.708, 19.779], [5.381, 8.862, 21.866], [5.244, 3.607, 19.72], [7.268, 7.629, 19.628], [5.384, 6.14, 22.061], [0.147, 2.357, 19.611], [7.131, 8.911, 23.826], [2.135, 6.83, 19.323], [7.133, 3.662, 23.827], [3.087, 6.535, 17.057], [0.13, 3.661, 23.824], [0.133, 5.029, 22.35], [8.884, 7.614, 23.454], [8.884, 6.141, 22.063], [4.369, 2.093, 15.058], [9.051, 3.657, 19.713], [4.542, 7.097, 19.132], [10.3, 6.304, 14.375], [6.048, 3.401, 12.904], [10.328, 7.607, 19.39], [0.39, 7.304, 16.748], [3.344, 0.195, 12.834], [1.81, 1.088, 11.61], [0.173, 0.692, 17.765], [2.088, 4.679, 18.341], [4.663, 4.705, 18.062], [5.377, 5.722, 13.419], [1.798, 2.588, 15.225], [3.724, 4.694, 15.288], [9.167, 0.314, 14.488], [7.779, 4.002, 11.312], [8.469, 3.225, 16.453], [4.977, 8.738, 12.556]]}, "structure_after_r2SCAN": {"cell_angstrom": [10.5, 10.5, 29.0], "elements": "O O O O O O Si O Si Si Si O O O O O Si Si Si O O O O O O Si Si Si O O O Si O O O O Si O O O O Si O O O O Si Si O O Si Si O O Si O O O O O Si Si Si Si O O O Si O O O Si O O Hf O O Hf Hf Hf O O O Hf O O O O Hf O O O Hf O O Hf O O O O Hf O Hf O O Hf O O O O O O Hf Hf Hf O Hf Hf O O O Hf Hf O Hf O O O Hf O Hf O O O O O O O O Hf Hf O O Hf O Sr O O O O Y Sr O O Sr Sr O Sr Sr Y O", "tags": "01000110010010111010110110011101111010000110111101110000110000011010101022221112112112212212212122211122122221112211111112221112121121212122221111111111111111111", "positions_angstrom": [[2.609, 7.785, 8.158], [0.85, 4.914, 15.505], [5.663, 5.964, 8.374], [4.306, 8.141, 6.209], [8.296, 1.01, 6.046], [7.183, 8.791, 11.14], [0.377, 4.218, 12.024], [8.242, 5.737, 7.37], [5.286, 4.387, 8.308], [3.143, 5.992, 18.299], [10.488, 8.053, 6.323], [6.395, 3.799, 7.299], [3.803, 2.374, 11.584], [2.153, 3.563, 5.589], [5.222, 3.759, 9.79], [0.98, 9.248, 9.955], [2.344, 6.545, 11.566], [8.825, 5.439, 5.883], [1.276, 7.884, 9.069], [3.838, 4.085, 7.646], [4.046, 1.539, 9.1], [6.486, 0.232, 12.942], [0.274, 1.742, 5.879], [9.496, 4.344, 12.81], [9.556, 7.965, 11.384], [6.728, 1.001, 6.376], [0.624, 3.317, 6.124], [10.235, 9.418, 11.044], [7.822, 6.749, 9.66], [9.156, 10.436, 10.387], [6.477, 1.127, 8.004], [5.317, 0.518, 8.995], [1.858, 7.004, 14.426], [5.64, 0.195, 10.544], [3.741, 5.83, 11.535], [6.797, 8.0, 7.393], [0.881, 3.404, 9.278], [1.538, 8.068, 5.805], [9.853, 0.628, 8.074], [2.889, 5.972, 6.134], [6.051, 10.086, 5.952], [3.495, 9.034, 13.031], [0.523, 1.853, 9.766], [4.785, 4.361, 5.229], [8.421, 2.404, 9.659], [2.443, 3.488, 9.7], [3.88, 2.859, 10.076], [9.445, 1.253, 9.484], [9.567, 6.902, 5.585], [1.222, 5.585, 12.342], [6.047, 9.692, 11.786], [8.001, 7.422, 11.149], [9.976, 4.324, 5.554], [4.895, 9.647, 8.274], [7.15, 6.618, 8.187], [6.222, 2.207, 5.392], [2.463, 8.1, 12.15], [1.509, 6.719, 10.136], [7.487, 4.775, 5.12], [0.604, 3.731, 7.678], [3.409, 4.463, 6.112], [5.507, 8.925, 6.955], [6.265, 3.812, 5.678], [2.224, 5.776, 15.402], [3.388, 9.027, 14.62], [0.049, 7.833, 7.975], [0.064, 4.287, 10.365], [2.859, 7.511, 6.574], [7.579, 6.397, 12.276], [9.984, 9.557, 5.974], [1.151, 2.859, 12.457], [9.77, 0.587, 6.467], [8.581, 3.699, 21.445], [1.588, 8.95, 21.452], [6.832, 10.364, 21.93], [3.332, 1.304, 23.459], [-0.112, 4.953, 19.803], [3.441, 0.82, 18.253], [6.788, 0.757, 17.516], [5.083, 2.451, 23.033], [0.281, 10.231, 12.307], [-0.146, 10.088, 19.778], [3.337, 8.995, 23.41], [5.068, 1.748, 13.118], [5.057, 10.089, 17.75], [1.584, 6.228, 21.642], [6.834, 6.554, 23.454], [8.296, 9.943, 17.508], [6.833, 5.114, 21.929], [1.584, 3.7, 21.448], [6.352, 4.427, 15.419], [5.086, 3.697, 21.446], [3.333, 10.363, 21.934], [0.505, 9.989, 15.191], [8.583, 8.948, 21.448], [1.708, 8.644, 15.788], [-0.165, 6.554, 23.457], [5.082, 0.976, 21.645], [6.834, 1.305, 23.455], [7.93, 2.352, 18.041], [0.141, 6.09, 17.85], [1.976, 9.68, 17.629], [8.582, 2.451, 23.03], [3.335, 3.746, 23.404], [3.362, 4.966, 19.824], [1.586, 7.699, 23.034], [1.584, 0.978, 21.644], [-0.167, 1.306, 23.457], [3.335, 6.552, 23.455], [9.789, 2.128, 15.405], [9.057, 4.807, 17.54], [2.048, 2.01, 17.484], [-0.167, 10.365, 21.933], [3.334, 5.114, 21.928], [8.478, 8.962, 19.29], [6.993, 1.421, 15.692], [4.769, 3.624, 16.064], [1.59, 3.354, 19.322], [6.831, 10.322, 19.773], [3.268, 9.969, 19.807], [5.108, 2.278, 17.756], [5.084, 7.7, 23.03], [1.584, 2.451, 23.032], [-0.167, 8.996, 23.408], [5.266, 8.706, 19.319], [3.386, 2.282, 19.684], [6.798, 4.434, 19.725], [8.583, 0.975, 21.642], [1.391, 8.791, 19.386], [5.082, 8.948, 21.446], [4.95, 3.71, 19.335], [6.959, 7.738, 19.177], [5.084, 6.226, 21.64], [-0.146, 2.456, 19.234], [6.831, 8.997, 23.405], [1.818, 6.911, 18.941], [6.834, 3.748, 23.406], [2.796, 6.633, 16.692], [-0.17, 3.747, 23.404], [-0.167, 5.115, 21.93], [8.584, 7.7, 23.033], [8.584, 6.227, 21.643], [4.14, 2.157, 14.794], [8.755, 3.754, 19.287], [4.222, 7.204, 18.755], [10.023, 6.456, 14.04], [6.104, 3.294, 12.754], [10.016, 7.698, 18.972], [0.108, 7.431, 16.363], [3.435, 0.109, 12.584], [1.826, 1.07, 11.531], [-0.121, 0.779, 17.442], [1.806, 4.758, 17.932], [4.376, 4.82, 17.686], [5.323, 5.665, 13.27], [1.554, 2.653, 15.017], [3.449, 4.771, 14.96], [8.931, 0.318, 14.242], [7.746, 4.051, 11.165], [8.217, 3.34, 16.009], [4.992, 8.618, 12.426]]}, "run_times": ["melt and quench of 2 cells with the learned potential PET-MAD, 64 runs (161 atoms): 2,506 to 7,075 s each on 4 vCPUs (AMD EPYC, Intel Xeon).", "r²SCAN relaxation, 128 runs (161 atoms): 135 to 1,122 s each on 16 vCPUs (AMD EPYC, Intel Xeon).", "HSE06 single point, 4 runs (161 atoms): 545 to 1,214 s each on 16 vCPUs (AMD EPYC, Intel Xeon)."]}